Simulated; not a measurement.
{"formula": "BaPd4O8", "space_group": "R-3m", "property": "effective masses", "method": {"name": "r²SCAN without spin–orbit coupling or phonons, as the bare bands' conductivity masses, averaged over each edge's carriers at 300 K", "program": "The DFT code and BoltzTraP2 26.3.1"}, "notes": ["A carrier's mass is the harmonic mean over directions.", "The distance to the next band is the least at one k-point, among the states within 0.1 eV of the edge.", "The masses are averaged over magnetic domains.", "The moments are held in their order, which a real crystal may have lost at 300 K. Another order, even of nearly the same energy, can halve or double a heavy mass.", "The remaining notes are on the crystal's structure and ground state.", "r²SCAN can choose the wrong magnetic order, or give one to a crystal that really has none."], "caution": "Some of these results are doubtful; see the notes after them.", "structure": {"cell": {"a": 6.203, "c": 19.089}, "sites": [["Ba", "3a", 0, 0, 0], ["Pd", "3b", 0, 0, 0.5], ["Pd", "9d", 0.5, 0, 0.5], ["O", "6c", 0, 0, 0.2181], ["O", "18h", 0.1544, 0.8456, 0.1121]], "relaxed_in": "r²SCAN", "starting_structure": "a calculated one from the Alexandria database"}, "values": {"electron_mass_mₑ": 6.1, "electron_masses_by_direction_mₑ": {"in the ab plane": 4.5, "along c": 25}, "electron_density_of_states_mass_mₑ": 15, "effective_density_of_conduction_states_at_300_K_per_cm3": 1.5e+21, "distance_to_the_next_conduction_band_of_its_spin_eV": 0.0, "hole_mass_mₑ": 5.1, "hole_masses_by_direction_mₑ": {"in the ab plane": 3.6, "along c": 36}, "hole_density_of_states_mass_mₑ": 6.6, "effective_density_of_valence_states_at_300_K_per_cm3": 4.2e+20, "distance_to_the_next_valence_band_of_its_spin_eV": 0.03}, "ground_state": {"method": "r²SCAN", "program": "dft", "energy_above_hull_meV_per_atom": 83, "magnetic_order": "antiferromagnetic"}, "notes_on_the_results": {"notes": ["The gap of these bands, 0.17 eV, is well under HSE06's, 1.38, but HSE06 can overstate the gaps of such compounds, so either may be the nearer.", "The real crystal may be a metal, without these band edges.", "The magnetic cell is twice as large as the crystal's primitive cell. That folds the bands, so the next band can be the same one, brought from another wavevector.", "A check of the slopes at some points suggests that the interpolation makes the electrons about 10% too heavy.", "The remaining notes are on the crystal's structure and ground state.", "Without a U, the gap in r²SCAN of a compound with moments on an open d shell can be several times too narrow."], "on_the_method": {"known_error": "We have no test on magnets or on bands as narrow as its electrons' and holes', whose masses depend strongly on the functional, and whose real carriers often hop as small polarons."}}, "run_times": {"this_property": ["r²SCAN single point with band energies, 7 runs (26 atoms, 256 k-points, spin-polarised): from 42 s (bands at 1 k-point) to 4.1 min (bands at 265 k-points) on 16 vCPUs, summing to 12 min.", "BoltzTraP2, band interpolation and Boltzmann transport (26 atoms, 12 bands, 578 irreducible k-points): 30 s on 4 vCPUs (AMD EPYC).", "Together these used 3.3 vCPU-hours."]}}